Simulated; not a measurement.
{"formula": "MgRhIr2", "space_group": "Imm2", "property": "plasma frequency and Fermi velocity", "method": {"name": "r²SCAN", "program": "The DFT code and BoltzTraP2 26.3.1", "known_error": "In our tests on 28 metals, its plasma frequencies missed the measured ones by 13% in the median and were mostly too high, most of all in the magnets Fe and FeSn, at 1.7 and 2.6 times the measured."}, "notes": ["BoltzTraP2 interpolated the bands from 560 irreducible k-points. The sums over the Fermi surface are at 300 K, without spin–orbit coupling. The plasma frequency is Drude's, unscreened. All electrons are taken to have one mean free path λ, which isn't calculated. Correlations that make electrons heavier are left out."], "values": {"plasma_frequency_eV": 5.59, "rms_fermi_velocity_1e5_m_per_s": 6.03, "resistivity_times_mean_free_path_1e-16_ohm_m2": 10.2, "lowest_plasma_frequency_eV": 3.69, "highest_plasma_frequency_eV": 7.19, "resistivity_times_mean_free_path_along_best_axis_1e-16_ohm_m2": 6.54, "resistivity_times_mean_free_path_along_worst_axis_1e-16_ohm_m2": 19.6}, "structure": {"cell": {"a": 2.747, "b": 8.792, "c": 4.731}, "sites": [["Mg", "2a", 0, 0, 0], ["Rh", "2b", 0, 0.5, 0.0148], ["Ir", "4d", 0, 0.2453, 0.3312]], "relaxed_in": "r²SCAN", "starting_structure": "a calculated one, made by putting other elements into a structure from the Materials Project or the Crystallography Open Database and relaxing it with the learned potential PET-OMat"}, "ground_state": {"method": "r²SCAN", "program": "dft", "energy_above_hull_meV_per_atom": 0, "magnetic_order": "none"}, "notes_on_the_results": {"notes": ["The plasma frequency is 7.19 eV along a, 5.34 along c and 3.69 along b, with a root mean square of 5.59. On their own k-mesh, these sums have 0.47 states per eV and atom at the Fermi level.", "The resistivity times λ is 6.54 × 10⁻¹⁶ Ω m² along a, 11.2 along c and 19.6 along b, with a harmonic mean of 10.2."]}, "run_times": {"this_property": ["r²SCAN single point with band energies, 3 runs (4 atoms, 784 k-points): from 17 s (bands at 221 k-points) to 29 s (bands at 560 k-points) on 4 vCPUs (AMD EPYC), summing to 64 s.", "BoltzTraP2, band interpolation and Boltzmann transport, 2 runs (4 atoms, 6 bands): 9 s (221 irreducible k-points) and 11 s (560 irreducible k-points) on 4 vCPUs (AMD EPYC).", "Together these used 5.6 vCPU-minutes."]}}